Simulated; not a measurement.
{"formula": "Mg4CdS5", "space_group": "I-4m2", "property": "large polarons", "method": {"name": "r²SCAN, by Fröhlich's model and Feynman's solution of it, from the band masses, the Born charges and the vibrations at Γ", "program": "dft", "known_error": "In our tests on six simple semiconductors and halides, the electrons' coupling lay within 20% of the value that follows from measurements in five (listed by Devreese, arXiv:cond-mat/0004497) and was half of it in CuCl (whose measured phonon we took from memory), and holes, edges of d or f bands and compounds of Pb, Bi or Po weren't tested."}, "notes": ["Masses are in electron masses, at the polar phonons' energy from each band edge, and α is the Fröhlich coupling. The model leaves out short-range forces, which can trap a carrier whatever its α.", "The remaining notes are on the crystal's structure and ground state.", "The gap in r²SCAN is typically 20 to 30% too narrow, by our tests."], "values": {"electron_frohlich_coupling": 0.908, "electron_polaron_binding_meV": 44, "electron_polaron_mass_m_e": 0.35, "hole_frohlich_coupling": 2.59, "hole_polaron_binding_meV": 128, "hole_polaron_mass_m_e": null, "mean_longitudinal_polar_phonon_meV": 47}, "structure": {"cell": {"a": 4.037, "c": 28.479}, "sites": [["Mg", "4e", 0, 0, 0.2009], ["Mg", "4e", 0, 0, 0.3974], ["Cd", "2a", 0, 0, 0], ["S", "2c", 0, 0.5, 0.25], ["S", "4f", 0, 0.5, 0.054], ["S", "4f", 0, 0.5, 0.6518]], "relaxed_in": "r²SCAN", "starting_structure": "a calculated one, made by putting other elements into a structure from the Materials Project or the Crystallography Open Database and relaxing it with the learned potential PET-OMat"}, "ground_state": {"method": "r²SCAN", "program": "dft", "energy_above_hull_meV_per_atom": 27, "magnetic_order": "none"}, "notes_on_the_results": {"notes": ["ε∞ is 4.05 and ε₀ is 6.74, and 1/ε∞ − 1/ε₀, as a mean over directions, is 0.0985. The longitudinal polar modes that screen most lie at about 50 meV.", "Electrons, at Γ: the conductivity mass is 0.30, and α uses ⟨√m⟩² = 0.29. Summed over the polar modes, α is 0.91, and with a mean phonon of 47 meV the length √(ħ/2mω) is 16.6 Å. The polaron is bound by 43.6 meV, and its mass is 0.35.", "Holes, at Γ: the conductivity mass is 1.7, and α uses ⟨√m⟩² = 2.4, over 2 bands. Summed over the polar modes, α is 2.59, and with a mean phonon of 48 meV the length √(ħ/2mω) is 5.8 Å. The polaron is bound by 128 meV, and its mass is 3.1. The bands' mixing, which is left out, would make the polaron heavier. By direction and band, the masses run from about 0.31 to 11 or more, so one mass stands for them only roughly. So heavy a carrier, with so short a length, may really be a small polaron, which this model doesn't describe. The band is no ellipsoid, and by a rough estimate its warping could change the polaron's mass by over a fifth. So the polaron's mass counts as no value.", "Each band within 0.12 eV of an edge is calculated out to 0.4 Å⁻¹ from it, and interpolated smoothly between the calculated directions. The conductivity mass is from the carriers' mean squared speed in those bands, by Boltzmann's weights. Their kT is set to two fifths of the phonons' energy, so that a parabolic band's current would be carried at that energy.", "For the coupling and the range of masses, a band is taken as a parabola in each direction, which understates α and the polaron's mass where it flattens further out. Where it doesn't reach the phonons' energy, the parabola is fitted where it comes nearest to that, and is rough. In the coupling, a split-off band counts by its Boltzmann factor at 300 K, or is left out if it's over 0.04 eV away and flat in some direction. A polaron's mass is the conductivity mass times the factor that Feynman's whole solution gives for the ellipsoid that best fits its band.", "The remaining notes are on the crystal's structure and ground state.", "Another structure of this formula, one from Alexandria in space group P3m1, lies 6 meV per atom below the crystal."]}, "run_times": {"this_property": ["r²SCAN DFPT Γ-point phonons, permittivity and Born charges with their ground state (10 atoms, 49 k-points, further k-points of its own for the field's response): 24 s on 16 vCPUs (AMD EPYC).", "r²SCAN single point with band energies (10 atoms, 49 k-points, bands at 49 k-points): 13 s on 4 vCPUs (AMD EPYC).", "Together these used 7.3 vCPU-minutes."]}}